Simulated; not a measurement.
{"molecule": "Ti(SH)4", "what": "How tetrakis(sulfanyl)titanium ionises, takes up an electron and breaks into ions, in the gas", "formula": "H4S4Ti", "ligands": {"SH": "sulfanyl"}, "about": "Each species is calculated as one molecule in vacuum, in its lowest form found. Molecules are chosen to fill series, and some have never been made.", "series": ["The ions of M(SH)4, in the gas", "The ions of TiX4, in the gas", "The ions of TiH₄₋ₙ(SH)ₙ, in the gas", "The ions of Ti(SH)ₙ, in the gas", "Ions by the loss of SH from M(SH)4, in the gas", "Ions by the loss of X from TiX4, in the gas", "Ions by the loss of SH from Ti(SH)ₙ, in the gas"], "method": {"program": "PySCF 2.15.1, with density fitting. Our own code converges most of its orbitals, by direct minimisation, moves the atoms, and does some of its sums in a faster order.", "structures": "Relaxed in ωB97X-D3(BJ) and def2-TZVP (def2-SVP on C and H past 12 atoms), with core potentials beyond Kr, and with diffuse s and p functions for an anion. Differences of its forces gave the harmonic vibrations. Hirshfeld's charges and spins rest on spherical, spin-restricted Hartree–Fock atoms in their ground configurations, with fractional fillings.", "search": "A neutral's shapes, conformers and spins were searched with the learned potential OrbMol-v2, and then with DFT. Each ion was relaxed in its likely spins, first in def2-SVP, from the neutral's structure, from forms that the potential proposed and, with up to 8 atoms, from stretched and bent ones. It's the lowest form that any start reached, even if its bonds changed. Other isomers weren't searched for, and may lie lower.", "energies": "Differences of single points on those structures, with all electrons and scalar relativity (X2C), in x2c-TZVPPall with diffuse s, p and d functions (on H, x2c-TZVPall with a diffuse s). Each electronic state is the lowest found in ωB97X-D3(BJ), and the other methods start from it. Open shells are unrestricted, and so is a singlet where that was found to lower it. The main method is ωB97M-V, whose VV10 term is added after convergence, and B2GP-PLYP is a double hybrid. Each species has the spin that is lowest in ωB97M-V, unless all three other functionals put another lower. PBE0, and r²SCAN more so, tend to spread a hole or an extra electron too widely, which makes such ions too stable. An anion counts only if it holds its electron, in ωB97M-V and at its own structure, since the energy of one that doesn't depends on the basis.", "CCSD(T)": "On BHandHLYP's determinant of the same state, in x2c-QZVPPall with diffuse s to f functions (on H, x2c-TZVPPall with diffuse s and p). The empty orbitals are cut to the natural ones with fillings over about 10⁻⁴, and MP2 adds the rest. The valence is correlated, with the outer core of groups 1 to 12 and the filled d shell of groups 13 and 14. It isn't extrapolated to a complete basis.", "shared_terms": "Every method's value includes the same spin–orbit shift, from two-component X2C with Boettger's screening, in a split-valence basis, with 30% exact and 70% non-collinear Slater exchange, whose spin part is scaled where a transition metal's spin would otherwise change. In tests that scaling itself lowered a state by up to 0.14 eV (2% of an ionisation energy), and which states had it isn't recorded. The shift can also miss much of a degenerate level's lowering, which matters most in small radicals of heavy metals. Adiabatic values and thresholds are for 0 K, with the same unscaled zero-point energies. Vertical ones have none. An affinity is positive where the anion lies below the neutral.", "neutrals_whose_search_was_refined_in_PBE0-D3(BJ)_in_dft": ["Ti(SH)4", "Ti(SH)3", "SH"]}, "checks_against_measurements": ["On 24 measured vertical ionisation energies of transition metals' compounds (d⁰ and d¹⁰ halides and oxides, metallocenes and two carbonyls), ωB97M-V is off by a mean of 0.22 eV (2.3%), which passes the limit of 5% that was set beforehand, as do its trends. It had no case like this one, so this counts as unchecked.", "On 23 measured adiabatic ionisation energies of transition metals' compounds (small oxides, carbonyls, Cp compounds and three monofluorides), ωB97M-V is off by a mean of 0.22 eV (2.9%), which passes the limit of 5% that was set beforehand, as do its trends. It had no case like this one, so this counts as unchecked.", "On 36 measured adiabatic electron affinities of transition metals' compounds (mostly oxides and carbonyls, with only two halides), ωB97M-V is off by a mean of 0.20 eV (9.8%), which passes the limit of 12% that was set beforehand, as do its trends. It had no case like this one, so this counts as unchecked.", "On 14 measured vertical detachment energies (two thirds of them of metal halides' closed-shell anions), ωB97M-V is off by a mean of 0.13 eV (2.7%), but that is too few to judge. It gave no value for 1 more. Its mean signed error is -2.0%, and its largest is 0.22 eV. Its differences between related molecules are 17% off, and 5 of the 5 that are clearly not zero have the right sign. The other methods' mean errors are PBE0-D3(BJ) 11.1% on 14, r²SCAN-D4 15.0% on 14, B2GP-PLYP-D3(BJ) 5.4% on 14, CCSD(T) 1.2% on 14.", "On 16 measured thresholds of dissociative ionisation (of halomethanes, three hydrides and three carbonyls), ωB97M-V is off by a mean of 0.25 eV (2.1%), which passes the limit of 3% that was set beforehand, as do its trends. It had no case like this one, so this counts as unchecked.", "Vertical affinities and the other thresholds have no check of their own."], "check_of_the_search": "120 of these molecules, of up to 25 atoms, were drawn at random and calculated again from other starts, with twice the search. Of 63 main-group ones, 59 kept their ionisation energies and adiabatic affinity within 0.05 eV (about 0.5% of an ionisation energy), and in 1 a value changed by over 0.2 eV or only one search found the ion. Of 57 with a transition metal, 54 kept their ionisation energies and adiabatic affinity within 0.05 eV (about 0.5% of an ionisation energy), and in none a value changed by over 0.2 eV or only one search found the ion.", "check_in_a_second_code": "Psi4 1.11 repeated ωB97M-V's single points for 56 small molecules drawn at random, from its own first guess and with no search for the electronic state. Of 99 adiabatic ionisation energies and affinities, 88 agree within 0.02 eV (about 0.2% of an ionisation energy, or 1% of an affinity), and 9 differ by over 0.1 eV. In 8 of those Psi4's total energies are the higher, as they would be if it stopped in a higher state. The median difference is 0.3 meV. ", "doubts": ["Some of these results are doubtful; see the notes after them."], "ionisation": {"vertical_ionisation_energy": {"eV": {"ωB97M-V": 9.84, "PBE0-D3(BJ)": 9.5, "r²SCAN-D4": 9.3, "B2GP-PLYP-D3(BJ)": 9.68, "CCSD(T)": 9.79}, "agreement": "They agree on its sign, and span 0.54 eV (5% of ωB97M-V's).", "of_which_eV": {"spin–orbit": 0.0}}, "adiabatic_ionisation_energy": {"eV": {"ωB97M-V": 9.1, "PBE0-D3(BJ)": 8.91, "r²SCAN-D4": 8.87, "B2GP-PLYP-D3(BJ)": 8.99, "CCSD(T)": 9.13}, "agreement": "They agree on its sign, and span 0.26 eV (3% of ωB97M-V's).", "of_which_eV": {"zero-point": 0.0, "spin–orbit": 0.0}}, "the_ion's_relaxation_from_the_neutral's_structure_in_ωB97M-V_eV": -0.73, "the_orbital_that_is_emptied_in_ωB97M-V": {"percent_on": {"S 3p": 93, "Ti 3d": 5}, "rms_radius_Å": 2.2, "without_that_electron_it_is_a": "doublet"}}, "attachment": {"vertical_electron_affinity": {"eV": {"ωB97M-V": 2.12, "PBE0-D3(BJ)": 1.92, "r²SCAN-D4": 1.6, "B2GP-PLYP-D3(BJ)": 1.58, "CCSD(T)": 1.78}, "agreement": "They agree on its sign, and span 0.54 eV (25% of ωB97M-V's).", "of_which_eV": {"spin–orbit": 0.0}}, "adiabatic_electron_affinity": {"eV": {"ωB97M-V": 2.7, "PBE0-D3(BJ)": 2.48, "r²SCAN-D4": 2.18, "B2GP-PLYP-D3(BJ)": 2.15, "CCSD(T)": 2.32}, "agreement": "They agree on its sign, and span 0.55 eV (20% of ωB97M-V's).", "of_which_eV": {"zero-point": 0.02, "spin–orbit": 0.0}}, "anion's_vertical_detachment_energy": {"eV": {"ωB97M-V": 3.09, "PBE0-D3(BJ)": 2.85, "r²SCAN-D4": 2.5, "B2GP-PLYP-D3(BJ)": 2.5, "CCSD(T)": 2.7}, "agreement": "They agree on its sign, and span 0.59 eV (19% of ωB97M-V's).", "of_which_eV": {"spin–orbit": 0.0}}, "the_ion's_relaxation_from_the_neutral's_structure_in_ωB97M-V_eV": -0.56, "the_extra_electron's_orbital_in_the_relaxed_anion_in_ωB97M-V": {"percent_on": {"Ti 3d": 87, "H 1s": 5, "beyond the free atoms' filled and partly filled shells": 5}, "rms_radius_Å": 1.2, "without_that_electron_it_is_a": "singlet"}}, "breaking": {"a_threshold_is": "The least energy that an electron has to bring, for two parts at rest in their lowest forms. An ion can appear later than that, since no barrier or rate of breaking is calculated, and attachment happens only at the molecule's resonances, which aren't calculated either. A negative threshold means that the step gives out energy. To break a bond into neutrals or an ion pair, an electron usually has to excite the molecule first, which can take several eV more than the energy given. Only the breaks that are listed were calculated, and another, such as one within a ligand or the loss of H2 or HX, may need less.", "breaks": [{"parts": [{"species": "Ti(SH)3", "name": "tris(sulfanyl)titanium", "spins": {"Ti(SH)3": "doublet", "Ti(SH)3⁺": "singlet", "Ti(SH)3⁻": "triplet"}, "in_ωB97M-V_eV": {"adiabatic ionisation energy": 8.0, "adiabatic electron affinity": 1.96}}, {"species": "SH", "name": "sulfanyl radical", "spins": {"SH": "doublet", "SH⁺": "triplet", "SH⁻": "singlet"}, "in_ωB97M-V_eV": {"adiabatic ionisation energy": 10.39, "adiabatic electron affinity": 2.27}}], "thresholds": [{"bond dissociation energy at 0 K": "Ti(SH)4 → Ti(SH)3 + SH", "eV": {"ωB97M-V": 2.83, "PBE0-D3(BJ)": 3.02, "r²SCAN-D4": 3.25, "B2GP-PLYP-D3(BJ)": 3.36, "CCSD(T)": 3.24}, "agreement": "They agree on its sign, and span 0.53 eV (19% of ωB97M-V's).", "of_which_eV": {"zero-point": -0.12, "spin–orbit": -0.03}}, {"dissociative ionisation": "e⁻ + Ti(SH)4 → Ti(SH)3⁺ + SH + 2 e⁻", "eV": {"ωB97M-V": 10.83, "PBE0-D3(BJ)": 10.83, "r²SCAN-D4": 10.78, "B2GP-PLYP-D3(BJ)": 10.79, "CCSD(T)": 10.85}, "agreement": "They agree on its sign, and span 0.07 eV (1% of ωB97M-V's).", "of_which_eV": {"zero-point": -0.09, "spin–orbit": -0.03}, "dissociation_energy_of_Ti(SH)4⁺_into_these_in_ωB97M-V_eV": 1.72}, {"dissociative ionisation": "e⁻ + Ti(SH)4 → Ti(SH)3 + SH⁺ + 2 e⁻", "eV": {"ωB97M-V": 13.21, "PBE0-D3(BJ)": 13.37, "r²SCAN-D4": 13.62, "B2GP-PLYP-D3(BJ)": 13.65, "CCSD(T)": 13.59}, "agreement": "They agree on its sign, and span 0.44 eV (3% of ωB97M-V's).", "of_which_eV": {"zero-point": -0.13, "spin–orbit": 0.0}, "dissociation_energy_of_Ti(SH)4⁺_into_these_in_ωB97M-V_eV": 4.11}, {"dissociative attachment": "e⁻ + Ti(SH)4 → Ti(SH)3⁻ + SH", "eV": {"ωB97M-V": 0.87, "PBE0-D3(BJ)": 1.19, "r²SCAN-D4": 1.59, "B2GP-PLYP-D3(BJ)": 1.63, "CCSD(T)": 1.49}, "agreement": "They agree on its sign, and span 0.76 eV (87% of ωB97M-V's).", "of_which_eV": {"zero-point": -0.14, "spin–orbit": -0.02}, "dissociation_energy_of_Ti(SH)4⁻_into_these_in_ωB97M-V_eV": 3.57}, {"dissociative attachment": "e⁻ + Ti(SH)4 → Ti(SH)3 + SH⁻", "eV": {"ωB97M-V": 0.56, "PBE0-D3(BJ)": 0.83, "r²SCAN-D4": 1.05, "B2GP-PLYP-D3(BJ)": 1.18, "CCSD(T)": 0.99}, "agreement": "They agree on its sign, and span 0.62 eV (111% of ωB97M-V's).", "of_which_eV": {"zero-point": -0.12, "spin–orbit": 0.0}, "dissociation_energy_of_Ti(SH)4⁻_into_these_in_ωB97M-V_eV": 3.26}, {"ion pair": "e⁻ + Ti(SH)4 → Ti(SH)3⁺ + SH⁻ + e⁻", "eV": {"ωB97M-V": 8.56, "PBE0-D3(BJ)": 8.64, "r²SCAN-D4": 8.58, "B2GP-PLYP-D3(BJ)": 8.62, "CCSD(T)": 8.6}, "agreement": "They agree on its sign, and span 0.08 eV (1% of ωB97M-V's).", "of_which_eV": {"zero-point": -0.09, "spin–orbit": 0.0}}]}], "notes": ["In ωB97M-V the lowest dissociative ionisation here is e⁻ + Ti(SH)4 → Ti(SH)3⁺ + SH + 2 e⁻, at 10.83 eV. It's the lowest in the other methods too.", "In ωB97M-V the lowest dissociative attachment here is e⁻ + Ti(SH)4 → Ti(SH)3 + SH⁻, at 0.56 eV. It's the lowest in the other methods too."]}, "structures": [{"species": "Ti(SH)4", "spin": "singlet", "in_ωB97X-D3(BJ)": {"parts": [{"part": "Ti", "count": 1, "Hirshfeld_charge_e": 0.31}, {"part": "SH", "count": 4, "distances_Å": {"Ti–S": 2.255}, "Hirshfeld_charge_e": -0.08}], "angles_degrees": {"S–Ti–S": [108, 109, 111]}, "zero_point_energy_eV": 0.997, "atoms_Å": "Ti 0.000 0.000 0.000; S -1.582 1.606 0.060; H -0.649 2.463 0.516; S -0.847 -1.792 -1.075; H -1.689 -1.976 -0.041; S 1.839 0.694 -1.106; H 1.042 1.094 -2.115; S 0.584 -0.507 2.119; H 1.217 -1.599 1.649"}}, {"species": "Ti(SH)4⁺", "spin": "doublet", "⟨S²⟩_in_ωB97M-V": 0.77, "starts_relaxed": {"by the learned potential": 34, "by DFT": 3}, "in_ωB97X-D3(BJ)": {"parts": [{"part": "Ti", "count": 1, "Hirshfeld_charge_e": 0.41, "Hirshfeld_spin": -0.05}, {"part": "SH", "count": 2, "distances_Å": {"Ti–S": 2.317}, "Hirshfeld_charge_e": 0.21, "Hirshfeld_spin": 0.51}, {"part": "SH", "count": 2, "distances_Å": {"Ti–S": 2.21}, "Hirshfeld_charge_e": 0.08, "Hirshfeld_spin": 0.02}], "angles_degrees": {"S–Ti–S": [77, 111, 114, 121]}, "zero_point_energy_eV": 0.995, "atoms_Å": "Ti 0.000 0.000 0.000; S -1.135 1.998 -0.297; H -0.527 2.601 0.744; S -0.915 -1.632 -1.177; H -1.211 -2.316 -0.053; S 1.513 1.285 -1.195; H 0.939 1.013 -2.384; S 0.687 -0.338 2.074; H 0.690 -1.675 1.890"}}, {"species": "Ti(SH)4⁻", "spin": "doublet", "⟨S²⟩_in_ωB97M-V": 0.75, "starts_relaxed": {"by the learned potential": 34, "by DFT": 3}, "in_ωB97X-D3(BJ)": {"parts": [{"part": "Ti", "count": 1, "Hirshfeld_charge_e": 0.19, "Hirshfeld_spin": 0.9}, {"part": "SH", "count": 4, "distances_Å": {"Ti–S": 2.356}, "Hirshfeld_charge_e": -0.3, "Hirshfeld_spin": 0.02}], "angles_degrees": {"S–Ti–S": [106, 111, 112]}, "zero_point_energy_eV": 0.973, "atoms_Å": "Ti 0.000 0.000 0.000; S -1.549 1.740 0.352; H -0.673 2.587 0.913; S -1.206 -1.714 -1.075; H -0.187 -2.586 -1.120; S 1.820 0.742 -1.298; H 1.085 1.134 -2.349; S 0.936 -0.772 2.019; H -0.226 -1.159 2.567"}}], "notes_on_the_results": {"doubts": ["ωB97M-V is 0.62 eV from CCSD(T) for e⁻ + Ti(SH)4 → Ti(SH)3⁻ + SH (and over 0.35 eV for the adiabatic electron affinity, the anion's vertical detachment energy and 3 more thresholds), so the main value is unsure.", "CCSD(T) is unsure, since its triples move it by 1.03 eV for e⁻ + Ti(SH)4 → Ti(SH)3⁻ + SH (and over 0.6 eV for the adiabatic electron affinity, the anion's vertical detachment energy and 3 more thresholds)."]}, "run_times": ["ωB97X-D3(BJ) relaxations of a neutral species, with its vibrations, and its single points in four functionals and with spin–orbit coupling, and its ions at that structure, its Hartree–Fock orbitals and its dipole in small fields, in PySCF (9 atoms): 664 s on 8 vCPUs (AMD EPYC).", "CCSD(T) in a quadruple-zeta basis, in PySCF, 12 runs (7 to 9 atoms): 125 to 3,510 s each on 16 vCPUs (AMD EPYC, Intel Xeon).", "search over the ions' shapes, conformers and spins, with the learned potential OrbMol-v2, 2 runs (7 to 9 atoms): 43 to 57 s each on 4 vCPUs (AMD EPYC, Intel Xeon).", "ωB97X-D3(BJ) relaxations of a cation, with its vibrations, and its single points in four functionals and with spin–orbit coupling, in PySCF (9 atoms): 1,137 s on 8 vCPUs (Intel Xeon).", "ωB97X-D3(BJ) relaxations of an anion, with its vibrations, and its single points in four functionals and with spin–orbit coupling, in PySCF (9 atoms): 987 s on 8 vCPUs (AMD EPYC).", "ωB97X-D3(BJ) relaxations of a neutral species, with its vibrations, and its single points in four functionals and with spin–orbit coupling, and its ions at that structure, its Hartree–Fock orbitals and its dipole in small fields, in PySCF, 2 runs (2 to 7 atoms): 40 to 1,090 s each on 4 vCPUs (AMD EPYC).", "ωB97X-D3(BJ) relaxations of a cation, with its vibrations, and its single points in four functionals and with spin–orbit coupling, in PySCF, 2 runs (2 to 7 atoms): 25 to 939 s each on 4 vCPUs (AMD EPYC).", "ωB97X-D3(BJ) relaxations of an anion, with its vibrations, and its single points in four functionals and with spin–orbit coupling, in PySCF, 2 runs (2 to 7 atoms): 28 to 2,859 s each on 4 vCPUs (AMD EPYC).", "CCSD(T) in a quadruple-zeta basis, in PySCF, 3 runs (2 atoms): 8 to 18 s each on 4 vCPUs (AMD EPYC)."]}